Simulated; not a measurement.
{"title": "Selective deposition: TiBr₄ [titanium tetrabromide] on a layer of the inhibitor aniline on bare Ru(0001)", "layer": {"each_molecule_binds_by": "aniline → C₆H₆N* + ½ H₂", "molecules_in_the_full_cell": 3, "molecules_per_nm2": 1.9, "note": "The layer is taken as given here, whether or not it would form and last at a process's temperature."}, "notation": "A star marks what is bound to the surface, and an inhibitor's group is written as its formula in square brackets.", "series": [{"series": "Selective deposition: TiBr₄ [titanium tetrabromide] on a layer of aniline on each surface", "what_changes": "the surface"}, {"series": "Selective deposition: each precursor on a layer of aniline on bare Ru(0001)", "what_changes": "the precursor"}, {"series": "Selective deposition: TiBr₄ [titanium tetrabromide] on a layer of each inhibitor on bare Ru(0001)", "what_changes": "the inhibitor"}], "method": {"slab": "The slab was cut from the bulk crystal, with 4 atomic layers. The lowest 2 are held at the bulk's places. Its pattern was then repeated in a wider cell. Learned potentials proposed the layer's packing. For this record DFT relaxed all but the 50 held atoms of the slab's 139 (Ru₁₀₀C₁₈H₁₈N₃), in a periodic cell of 13.49 by 13.49 Å at 120° (1.57 nm²) that is 25 Å high. Those atoms and that height are the full layer's.", "dft": "Plane-wave PAW DFT, with a cutoff of 510 eV (around which the plane waves fade out), a 2×2 mesh of k-points shifted from Γ by 0.5 and 0.5 of a step, Gaussian smearing of 0.2 eV and a dipole correction. Each gas is one molecule in a box, at the same cutoff. Structures were converged on r²SCAN+rVV10's own forces, to 0.05 eV/Å, or at worst 0.1, unless a doubt says otherwise, by our optimiser, in which a learned potential only chooses the next point. Each energy is then a single point with a search for lower electronic states, magnetic ones included. The values in optB88-vdW and rev-vdW-DF2 are such single points on r²SCAN+rVV10's structures, and not those methods' own minima or saddles. The values on a finer k-mesh are single points on the same structures.", "search": "The structures were proposed by the potential PET-MAD (PET-MAD-S 1.6, learned from r²SCAN without spin), with D3(BJ) added. For binding, the whole precursor was dropped on the layer from up to 32 starts, and the lowest were briefly annealed with the layer. A reaction's own start counts as bound too, unless the potential's way in to it has a hump that would hinder it. A lower start behind such a hump is noted, or listed as a reaction if it binds by over 1.8 eV. Each search's energies count from the lowest, in DFT, of a few forms of the layer alone, among them any lower one that it had itself made. These reactions were searched, unless a note says otherwise: the sort that is fastest on the clean face and up to two others, at the roomiest places that the layer leaves, and the likeliest of a few sorts of attack on the inhibitor. For each, the precursor was lowered into the layer from up to 32 starts, held with its bonds half made, and annealed. The lowest structures were climbed to saddles, or scanned along those bonds. Where the top was low, the precursor was also drawn back out by stages, to look for a higher point on its way in. DFT then converged the best path's top and its products, but didn't follow the path between them. A saddle has a negative curvature in DFT along the reacting bonds, and may have soft unstable motions besides. Where none was reached, the top is a structure that springs held, without the springs' energy, which can lie above or below the true saddle. Where the way in has a top too, the values are for the one whose free energy at 500 K is estimated to be higher, and each rate takes whichever is higher by its own method and temperature. A second learned potential also annealed some of the best structures, and its structure is used where DFT found that clearly lower. A lower pose or path, or another reaction altogether, may exist.", "states": "All of these are r²SCAN+rVV10's, unless a key names another method. An atom's number is its place in the cell, and a bonded neighbour is any atom within about 1.3 times the sum of the covalent radii, which at a saddle can be a mere contact. Energies count from the surface before the step, with any arriving gas far away. The dipole is the whole cell's, and is positive where its positive end is on top. The room above a site is the mean distance to the inhibitors' nearest heavy atom from points 1.5, 3 and 4.5 Å above it, each counted up to 6 Å. Positions are those of the precursor and the atoms that hold it, with the vacuum along +z.", "rates": "Rates are by transition-state theory, from each named method's energies on r²SCAN+rVV10's structures, with a value for each temperature. The spread is the range of the methods' logarithms. rev-vdW-DF2 and optB88-vdW are close kin, so their agreement shows little. Gases are ideal, with their translation, rigid rotation, symmetry number and spin. Vibrations from the clean face are r²SCAN+rVV10's harmonic ones for the same sort of state without the inhibitor, so they leave out any entropy that crowding takes. Estimated vibrations come from a rule of ours, which turns a gas's rigid motions into soft vibrations and is fitted to calculated ones, so their prefactors are only typical ones. On 919 calculated states, most of them outside that fit, it misses the free energy's thermal part by 12% on average (about 13-fold in a rate at 280 °C), and by far more with bulky ligands, so it's shifted to match a like calculated state where there is one. Every site is taken to cover 0.2 nm², to match the calculated one, to ignore its neighbours and to trap each molecule that strikes it while it's empty. Desorption follows from that by detailed balance. “At once” marks a constant over kT/h, about 10¹³ s⁻¹, where this theory fails and no spread is given. A reaction's rate is how fast an unreacted site is converted for good, if that were its only reaction. A product can fall back until its by-product leaves, or until a further step uses it up, which is assumed to take a second. Only the time that a site spends unreacted is counted, so a rate can exceed that step's. A reaction with no barrier, whose product lies below the bound molecule, is taken straight from the gas, with no wait as that molecule, so its rate is an upper limit. The rate includes the wait for a molecule, so it can't exceed the collisions, and methods that all reach that limit may still differ on the barrier. Tunnelling, other conformers and a weakly bound molecule's free gliding are left out, so the spread isn't the whole error. These are single steps on an ideal face, and not rates of growth."}, "known_errors": ["This method's transition states missed our check against measurements: r²SCAN+rVV10 put 18 of 19, mostly of small molecules on silicon and metals, lower against the gas than experiments do, and was off by 0.38 eV on average (76% of their mean size, or 3.7 decades in a rate at 250 °C), and rev-vdW-DF2 by 0.30 eV (59%). A second check judged r²SCAN+rVV10's mean errors by pass marks that we fixed beforehand. Its measurements are mostly of small molecules, and its desorptions mostly of weakly bound ones, near 200 K. The 55 free-energy barriers to desorption from metals were 22% off, mostly too high, which passes, but is no better than guessing one value for all (rev-vdW-DF2 was 30% off, mostly too low, and misses). Without Au and Ag r²SCAN+rVV10's error is 32%, which would miss. The 31 on bare oxides and graphite were 18% off, which passes (rev-vdW-DF2 was 29% off, and misses). The 20 prefactors of desorption were 1.5 decades off, mostly too high, which only just passes, but is no better than guessing one value for all. The 16 free-energy barriers to a first reaction on metals were 26% off, mostly too low, which misses (rev-vdW-DF2 was 26% off, mostly too low, and misses). The 14 free-energy barriers to a layer's decomposition on metals were 51% off, mostly too high, which misses, and is no better than guessing one value for all (rev-vdW-DF2 was 50% off, and misses). The worst was four times too high, in a perfect layer that left its fragments no free site, and 3 more layers gave no value. The 10 chances that a precursor reacts at a collision were 4.2 decades off, too high in 8, which misses, and is no better than guessing one value for all (rev-vdW-DF2 was 4.0 decades off, too high in 8, and misses). About half of those references are our estimates from the dose that saturates a face, whereas the calculation is for its best site. The 12 chances that H₂ or CH₄ reacts at a collision with a metal were 1.6 decades off, too high in 12, which passes (rev-vdW-DF2 was 1.0 decades off, too high in 10, and passes). The 43 full layers' densities were 27% off, which misses. On metals the outcome was right for 42 of 43 molecules that react on heating, and 18 of 27 that leave whole, which misses. Another 5 of its slowest cases hadn't ended. No rate was checked for a precursor of Mo, Ru or Hf, on a native oxide, or for any precursor on a layer.", "The layer is one packing in a small periodic cell, on an ideal slab, and a missing molecule repeats in every cell. A real layer has a range of gaps, and boundaries and dirt, and can spread aside to make room. A co-reactant can also change it, as by hydrolysing a silane's remaining ligands. So these numbers don't say whether a real film grows. No barrier in a layer has been checked against a measurement.", "Forty cases on layers were searched again, from another seed and with twice the effort. In r²SCAN+rVV10, 76 bound states moved by 0.06 eV on average (5% of the binding), and three were lower by 0.2 to 0.9 eV. 126 reactions' tops moved by 0.15 eV (13% of their mean distance from the gas's level): 12 were lower by 0.2 to 1.3 eV, and 14 higher by 0.2 to 1.0. So the fastest rate at 250 °C moved over a hundredfold on 17 of 75 faces. Both searches share their potentials and their rules for sites, and can miss the same path.", "Outside the rates, energies are electronic ones, extrapolated to no smearing, with no zero-point, thermal or entropy terms and no spin–orbit coupling. They hold for this slab and coverage, and the slab's size wasn't varied for this case.", "These are calculated steps on ideal slabs, and no forecast of whether or where a film grows, even where the methods agree. A rule that we built on such steps called 22 of 50 published cases of selective deposition rightly (44%), where always saying “no selectivity” gets 25."], "on_the_full_layer": {"the_layer_alone": {"room_above_the_roomiest_site_Å": 3.2, "work_function_eV": 3.72, "dipole_e_Å": 1.22}, "binding": {"value": {"quantity": "adsorption energy of the whole precursor, which is negative where it binds", "eV": {"r²SCAN+rVV10": -1.58, "optB88-vdW": -1.42, "rev-vdW-DF2": -1.29, "r²SCAN+rVV10 on a finer k-mesh": -1.58}, "agreement": "The slab's 3 methods with dispersion agree on the sign, and span 0.29 eV, or 18% of r²SCAN+rVV10's value."}, "held_by": "bonding of its Ti to an inhibitor's N, bonding of its Br to the face's Ru and hydrogen bonding of its Br to an inhibitor's H", "shortest_distances_Å": {"its Br to an inhibitor's H": 2.54, "its Br to the face's Ru": 2.6, "its Ti to an inhibitor's N": 2.15}, "height_of_its_Ti_above_the_undisturbed_layer's_highest_heavy_atom_Å": 1.9, "bader_charge_of_the_bound_molecule_e": -0.28}, "reactions": [{"sort": "scission of its Ti–Br bond", "equation": "TiBr₄ → TiBr₃* + Br*"}, {"sort": "the reaction of a pose as DFT relaxed it", "equation": "TiBr₄ → its products* (Ti–Br parted)", "outcome": "A pose that the learned potential had reached from the gas, with springs keeping the precursor whole, reacted as DFT relaxed it. No barrier before that pose was searched for.", "values": [{"quantity": "reaction energy with all the products on the surface, from the layer and the gas apart", "eV": {"r²SCAN+rVV10": -2.93, "optB88-vdW": -2.27, "rev-vdW-DF2": -2.37, "r²SCAN+rVV10 on a finer k-mesh": -2.93}, "agreement": "The slab's 3 methods with dispersion agree on the sign, and span 0.66 eV, or 23% of r²SCAN+rVV10's value."}], "states": [{"state": "the products on the surface", "energy_eV": -2.93, "height_of_its_Ti_above_the_undisturbed_layer's_highest_heavy_atom_Å": 0.1, "bonded_neighbours_Å": {"Ti140": "N101 1.99, H108 2.09, Br144 2.39, Br143 2.50, Br142 2.74, Ru77 2.48, Ru78 2.80, Ru82 3.27, Ru98 3.28"}, "bader_charges_e": {"Ti140": 1.7}, "work_function_eV": 4.41, "dipole_e_Å": 0.6}]}], "not_searched": ["No further reaction was searched, since in the learned potential the precursor reacts freely with the face itself."], "rates": {"celsius": [250, 400, 550], "gas_pressure_Pa": 10, "log10_collisions_with_a_site_per_second": [4.1, 4.0, 4.0], "the_whole_molecule": {"vibrations": "estimated", "entropy_of_adsorption_J_per_mol_K_at_400_C_and_1_bar": -186, "desorption": {"log10_prefactor_per_second_at_400_C": 17.5, "arrhenius_activation_energy_eV_at_400_C": {"r²SCAN+rVV10": 1.5, "rev-vdW-DF2": 1.2, "optB88-vdW": 1.34}, "log10_rate_constant_per_second": {"r²SCAN+rVV10": [3.0, 6.3, 8.3], "rev-vdW-DF2": [5.9, 8.5, 10.1], "optB88-vdW": [4.5, 7.4, 9.3], "spread": [2.9, 2.2, 1.8]}}, "log10_share_of_sites_taken_if_it_did_not_react": {"r²SCAN+rVV10": [0.0, -2.3, -4.3], "rev-vdW-DF2": [-1.8, -4.5, -6.1], "optB88-vdW": [-0.6, -3.4, -5.3], "spread": [1.8, 2.2, 1.8]}}, "reactions": [{"equation": "TiBr₄ → TiBr₃* + Br*"}, {"equation": "TiBr₄ → its products* (Ti–Br parted)", "note": "No barrier was found on the path to its product, so its rate is an upper limit.", "vibrations": "estimated", "log10_rate_per_site_per_second_if_it_were_the_only_reaction": {"r²SCAN+rVV10": [4.1, 4.0, 3.7], "rev-vdW-DF2": [4.1, 3.5, 0.6], "optB88-vdW": [4.1, 2.9, 0.0], "spread": [0.0, 1.1, 3.7]}}]}}, "on_the_layer_with_one_molecule_missing": {"the_layer_alone": {"room_above_the_roomiest_site_Å": 4.9, "work_function_eV": 4.07, "dipole_e_Å": 0.94}, "binding": {"value": {"quantity": "adsorption energy of the whole precursor, which is negative where it binds", "eV": {"r²SCAN+rVV10": -1.4, "optB88-vdW": -1.26, "rev-vdW-DF2": -1.14, "r²SCAN+rVV10 on a finer k-mesh": -1.41}, "agreement": "The slab's 3 methods with dispersion agree on the sign, and span 0.26 eV, or 19% of r²SCAN+rVV10's value."}, "held_by": "bonding of its Ti to an inhibitor's N, bonding of its Br to the face's Ru and hydrogen bonding of its Br to an inhibitor's H", "shortest_distances_Å": {"its Br to an inhibitor's H": 2.57, "its Br to the face's Ru": 2.57, "its Ti to an inhibitor's N": 2.17}, "height_of_its_Ti_above_the_undisturbed_layer's_highest_heavy_atom_Å": 1.9, "bader_charge_of_the_bound_molecule_e": -0.14, "notes_on_the_results": {"doubts": ["The precursor binds less strongly here than on the full layer. That layer's pose was tried here too, less the missing molecule, and did worse than there."]}}, "reactions": [{"sort": "scission of its Ti–Br bond", "equation": "TiBr₄ → TiBr₃* + Br*, where the product has changes beyond this equation (1 more Br parted from the Ti)"}, {"sort": "the reaction of a pose as DFT relaxed it", "equation": "TiBr₄ → its products* (Ti–Br parted)", "outcome": "A pose that the learned potential had reached from the gas, with springs keeping the precursor whole, reacted as DFT relaxed it. No barrier before that pose was searched for.", "values": [{"quantity": "reaction energy with all the products on the surface, from the layer and the gas apart", "eV": {"r²SCAN+rVV10": -4.5, "optB88-vdW": -3.74, "rev-vdW-DF2": -3.83, "r²SCAN+rVV10 on a finer k-mesh": -4.47}, "agreement": "The slab's 3 methods with dispersion agree on the sign, and span 0.76 eV, or 17% of r²SCAN+rVV10's value."}], "states": [{"state": "the products on the surface", "energy_eV": -4.5, "height_of_its_Ti_above_the_undisturbed_layer's_highest_heavy_atom_Å": -0.2, "bonded_neighbours_Å": {"Ti127": "Ru81 2.37, Ru85 2.40, Ru76 3.04, Ru90 3.07, Br130 2.56, Br128 2.56, Br129 2.78, Br131 2.81"}, "bader_charges_e": {"Ti127": 1.49}, "work_function_eV": 4.03, "dipole_e_Å": 0.93}]}], "not_searched": ["No further reaction was searched, since in the learned potential the precursor reacts freely with the face itself."], "rates": {"celsius": [250, 400, 550], "gas_pressure_Pa": 10, "log10_collisions_with_a_site_per_second": [4.1, 4.0, 4.0], "the_whole_molecule": {"vibrations": "estimated", "entropy_of_adsorption_J_per_mol_K_at_400_C_and_1_bar": -186, "desorption": {"log10_prefactor_per_second_at_400_C": 17.5, "arrhenius_activation_energy_eV_at_400_C": {"r²SCAN+rVV10": 1.32, "rev-vdW-DF2": 1.06, "optB88-vdW": 1.17}, "log10_rate_constant_per_second": {"r²SCAN+rVV10": [4.8, 7.6, 9.4], "rev-vdW-DF2": [7.3, 9.6, 11.0], "optB88-vdW": [6.2, 8.7, 10.3], "spread": [2.5, 2.0, 1.6]}}, "log10_share_of_sites_taken_if_it_did_not_react": {"r²SCAN+rVV10": [-0.8, -3.6, -5.4], "rev-vdW-DF2": [-3.2, -5.6, -7.1], "optB88-vdW": [-2.1, -4.7, -6.3], "spread": [2.4, 2.0, 1.7]}}, "reactions": [{"equation": "TiBr₄ → TiBr₃* + Br*, where the product has changes beyond this equation (1 more Br parted from the Ti)"}, {"equation": "TiBr₄ → its products* (Ti–Br parted)", "note": "No barrier was found on the path to its product, so its rate is an upper limit.", "vibrations": "estimated", "log10_rate_per_site_per_second_if_it_were_the_only_reaction": {"r²SCAN+rVV10": [4.1, 4.0, 4.0], "rev-vdW-DF2": [4.1, 4.0, 4.0], "optB88-vdW": [4.1, 4.0, 4.0], "spread": [0.0, 0.0, 0.0]}}]}}, "run_times": ["annealing of the layer with the learned potential PET-MAD and D3(BJ), 2 runs (126 to 139 atoms): 431 to 497 s each on 16 vCPUs (AMD EPYC).", "search for the precursor's poses on the layer with the learned potential PET-MAD and D3(BJ), 2 runs (131 to 144 atoms): 1,056 to 1,108 s each on 16 vCPUs (AMD EPYC).", "search for the precursor's reaction in the layer with the learned potential PET-MAD and D3(BJ), 2 runs (131 to 144 atoms): 1,916 to 2,459 s each on 16 vCPUs (AMD EPYC, Intel Xeon).", "r²SCAN+rVV10 relaxation of a molecule in the DFT code, with the learned potential PET-MAD choosing the steps (5 atoms): 18 s on 8 vCPUs (AMD EPYC).", "r²SCAN+rVV10 single point of a molecule in the DFT code, with a search for lower electronic states, 2 runs (5 atoms): 23 to 31 s each on 8 vCPUs (AMD EPYC).", "r²SCAN+rVV10 relaxation, with the learned potential PET-MAD choosing the steps, 11 runs (126 to 144 atoms): 83 to 942 s each on 16 vCPUs (AMD EPYC, Intel Xeon).", "anneals by molecular dynamics, and relaxations with a learned potential, and not DFT, 5 runs (131 to 144 atoms): 133 to 192 s each on one shared H100.", "r²SCAN+rVV10 single point, with a search for lower electronic states, 11 runs (126 to 144 atoms): 1,936 to 6,016 s each on 16 vCPUs (AMD EPYC, Intel Xeon).", "r²SCAN+rVV10 search for a saddle in the DFT code, with the learned potential PET-MAD choosing the steps (144 atoms): 1,174 s on 16 vCPUs (AMD EPYC).", "rev-vdW-DF2 single point, with a search for lower electronic states, 9 runs (126 to 144 atoms): 550 to 3,450 s each on 16 vCPUs (AMD EPYC, Intel Xeon).", "optB88-vdW single point, with a search for lower electronic states, 9 runs (126 to 144 atoms): 690 to 2,494 s each on 16 vCPUs (AMD EPYC, Intel Xeon).", "r²SCAN+rVV10 single point, with a search for lower electronic states, 9 runs (126 to 144 atoms): 1,229 to 5,210 s each on 32 vCPUs (AMD EPYC, Intel Xeon).", "rev-vdW-DF2 single point of a molecule in the DFT code, with a search for lower electronic states (5 atoms): 23 s on 8 vCPUs (AMD EPYC).", "optB88-vdW single point of a molecule in the DFT code, with a search for lower electronic states (5 atoms): 25 s on 8 vCPUs (AMD EPYC).", "rev-vdW-DF2 single point, with a search for lower electronic states (144 atoms): 611 s on 32 vCPUs (AMD EPYC).", "optB88-vdW single point, with a search for lower electronic states (144 atoms): 489 s on 32 vCPUs (AMD EPYC).", "r²SCAN+rVV10 single point, with a search for lower electronic states (144 atoms): 5,094 s on 60 vCPUs (Intel Xeon).", "r²SCAN+rVV10 held relaxation, with the learned potential PET-MAD choosing the steps (131 atoms): 322 s on 16 vCPUs (AMD EPYC)."]}